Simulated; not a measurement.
{"formula": "Ag2MgSiSe3S", "space_group": "Cm", "property": "point defect", "of": {"defect": "Mg vacancy"}, "method": {"name": "HSE06 supercell at one k-point, with the atoms held where r²SCAN left them after a search in PBEsol, and corrected for its size", "program": "VASP 6.6.1, with our DFT code for the band gap and the permittivities, and pydefect 0.10.1 for the correction", "known_error": "This sort of defect wasn't checked systematically, but donors' levels deeper than 0.1 eV were 0.3 eV from measured ones on average, and anion vacancies' 0.5 eV."}, "notes": ["Charges from +2 to −2 were calculated, in a supercell of 48 atoms whose images lie 10.8 Å apart. There, at one mean-value k-point, away from Γ, VASP relaxed 29 defect structures with PBEsol, and then, with r²SCAN, the best at each charge that the defect held. A relaxation stops, often at its first step in the second functional, once it is predicted to gain under 4 meV more in the first or 8 meV in the second, and that gain is counted. One that runs out of steps may have up to 50 meV left. The size correction (after Kumagai and Oba) uses a static permittivity of 8.3 to 8.6 by axis.", "The remaining notes are on the crystal's structure and ground state.", "r²SCAN puts Cu's and Ag's filled d levels too high, so such a compound's gap is typically 0.6 to 1.1 eV too narrow, and can close."], "caution": "Some of these results are doubtful; see the notes after them.", "values": {"host_band_gap_eV": 1.9, "stable_charges": null, "transition_levels": [{"charges": "0/-2", "above_valence_band_eV": null, "below_conduction_band_eV": null}]}, "structure": {"cell": {"a": 7.998, "b": 8.095, "c": 7.183, "beta": 123.52}, "sites": [["Ag", "4b", 0, 0.2327, 0], ["Mg", "2a", 0.4898, 0, 0.482], ["Si", "2a", 1.0006, 0, 0.4858], ["Se", "2a", 0.6573, 0, 0.2548], ["Se", "4b", 0.1082, 0.2273, 0.7121], ["S", "2a", 0.1167, 0, 0.2787]], "relaxed_in": "r²SCAN", "starting_structure": "a calculated one from the Open Quantum Materials Database"}, "ground_state": {"method": "r²SCAN", "program": "our DFT code", "energy_above_hull_meV_per_atom": 54, "magnetic_order": "none"}, "notes_on_the_results": {"notes": ["VASP then ran HSE06 on three of the defect's structures and on the perfect cell, with the atoms held. Those are the states that were stable in r²SCAN or might become so, and the hybrid hasn't tested any other charge. The valence-band top is the perfect cell's highest level, moved by r²SCAN's step from its k-point to the true top, and the gap of 1.9 eV is HSE06's by our DFT code.", "As the Fermi level rises through the gap, the defect's charge seems to go from 0 to −2. (0/−2) isn't settled: at a charge of −1, no state was found that holds its hole, but with a calculated band mass of 0.86 free-electron masses that would be bound too tightly for a hydrogen-like model. Whatever that state's energy, the charges 0 and −2 cross 0.49 eV above the valence-band top and 1.41 eV below the conduction-band bottom. The charge of 0 may not be stable at all, since the state at a charge of −1 may lie lower. No positive state was found to be stable in the gap (though the crossing (+2/0) lies only 0.14 eV inside the valence band).", "Counting from the valence-band top, the study from r²SCAN's energies, in the same gap, has (0/−2) unsettled at 0.46 eV.", "At a charge of −2, its nearest S (at first 2.49 Å away) moves by under 0.05 Å on average, and its 3 nearest Se (at first 2.61 Å away) move about 0.15 Å inwards. At a charge of 0, its nearest S (at first 2.49 Å away) moves about 0.1 Å inwards, and its 3 nearest Se (at first 2.61 Å away) move by 0.1 to 0.6 Å inwards, and two Se have formed a bond of 2.42 Å.", "At a charge of +2, +1 and 0 at least one starting structure didn't settle, or rearranged the whole cell, and is left out. At a charge of 0 or above, the vacancy's holes can bond the anions around it in many ways. So further starting structures brought those anions together, or moved one towards the empty site. The most promising new structures, if any, were also relaxed in r²SCAN, and count where it finds them clearly lower. A still lower one isn't ruled out."]}, "run_times": {"this_property": ["Our DFT code, r²SCAN single point (8 atoms, 60 k-points): 12 s on 4 vCPUs (AMD EPYC).", "Our DFT code, HSE06 single point with band energies (8 atoms, 75 k-points, bands at 1 k-point): 1.7 min on 16 vCPUs (AMD EPYC).", "Our DFT code, r²SCAN single point with band energies (8 atoms, 100 k-points, bands at 4 k-points): 18 s on 4 vCPUs (AMD EPYC).", "Our DFT code, r²SCAN DFPT Γ-point phonons, permittivity and Born charges with their ground state (8 atoms, 128 k-points, further k-points of its own for the field's response): 88 s on 16 vCPUs (AMD EPYC).", "pydefect, finite-size charge corrections, 24 runs: 2 to 4 s each on 4 vCPUs, summing to 71 s.", "Its runs, timed or not, include those on the perfect crystal, and the semilocal search for the defect's structures."]}}